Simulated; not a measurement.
{"formula": "BiGaO3", "space_group": "Pmc2_1", "property": "band gap under pressure", "method": {"name": "r²SCAN, from cells of slightly less and more volume with the shape and atoms relaxed, at 0 K", "program": "dft", "known_error": "In our tests of r²SCAN on nine mostly stiff crystals without moments, the gap's dE/d ln V was on average 1.0 eV from the measured one and its dE/dP 7 meV per GPa, though a soft crystal's error per GPa can be many times that."}, "notes": ["The slopes leave out spin–orbit coupling, which can change them.", "The remaining notes are on the crystal's structure and ground state.", "With spin–orbit coupling a gap in r²SCAN is usually too narrow, so it needn't be nearer the real one than the gap without."], "caution": "Some of these results are doubtful; see the notes after them.", "structure": {"cell": {"a": 3.641, "b": 5.855, "c": 6.032}, "sites": [["Bi", "2a", 0, 0.1735, 0], ["Ga", "2b", 0.5, 0.3084, 0.4327], ["O", "2a", 0, 0.2294, 0.3598], ["O", "2b", 0.5, 0.0381, 0.6175], ["O", "2b", 0.5, 0.4377, 0.1147]], "relaxed_in": "r²SCAN", "starting_structure": "a calculated one from the Alexandria database"}, "values": {"gap_slope_with_pressure_meV_per_GPa": 6.8, "gap_slope_with_log_volume_eV": -0.65, "least_direct_gap_slope_with_log_volume_eV": -2.25, "hydrostatic_bulk_modulus_GPa": 95.2}, "ground_state": {"method": "r²SCAN", "program": "dft", "energy_above_hull_meV_per_atom": 42, "band_gap_eV": 3.01, "band_gap_with_spin_orbit_eV": 2.72, "magnetic_order": "none"}, "notes_on_the_results": {"notes": ["With 2% less and more volume (steps of 0.02 in ln V), and the shape and atoms relaxed, the pressure changes by +2.02 and −1.79 GPa, which is a bulk modulus of 95.2 GPa. Each 1% of volume changes a by 0.01%, b by 0.33% and c by 0.66%.", "The r²SCAN gap changes by +12 meV when squeezed and by −14 meV when stretched, so dE/d ln V is −0.65 eV and dE/dP is 6.8 meV per GPa.", "The least direct gap changes by +44 meV when squeezed and by −46 meV when stretched, so its dE/d ln V is −2.25 eV and its dE/dP is 23.6 meV per GPa.", "A slope of under 1 eV in the volume is within the method's error, so even its sign is unsure.", "The remaining notes are on the crystal's structure and ground state.", "Another structure of this formula, a measured one (COD 4002370) in space group Pcca, lies 26 meV per atom below the crystal.", "Without spin–orbit coupling, a wide gap in r²SCAN of an oxide of Bi is typically within about 10% of the measured edge of absorption."]}, "run_times": {"this_property": ["r²SCAN relaxation in a fixed cell, 6 runs (10 atoms, 300 k-points): from 10 s (2 steps) to 16 s (5 steps) on 16 vCPUs, summing to 84 s.", "r²SCAN single point with band energies, 3 runs (10 atoms, 72 k-points, bands at 57 k-points): 10 to 12 s each on 4 vCPUs (AMD EPYC), summing to 33 s.", "Together these used 25 vCPU-minutes."]}}